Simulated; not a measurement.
{"formula": "WSb2O6", "space_group": "Aea2", "property": "band gap", "method": {"name": "HSE06, without phonons or spin–orbit coupling, but for the values that name the coupling", "program": "dft", "known_error": "In our tests on 25 oxides of early transition metals to which it gave 2 to 4 eV, HSE06 missed the measured gap, mostly an edge of absorption, by 0.4 eV on average, and was usually too wide."}, "notes": ["The change that spin–orbit coupling makes to the gap is from HSE06 made self-consistent with it.", "Coordinates of k are in the reciprocal axes of the conventional cell."], "caution": "The crystal's structure or ground state is in some doubt; see the notes after the results.", "structure": {"cell": {"a": 5.105, "b": 18.232, "c": 5.513}, "sites": [["W", "4a", 0, 0, 0], ["Sb", "8b", 0.0586, 0.1672, 0.466], ["O", "8b", 0.1439, 0.0938, 0.0595], ["O", "8b", 0.1773, 0.2197, 0.7678], ["O", "8b", 0.2471, 0.4708, 0.2899]], "relaxed_in": "r²SCAN", "starting_structure": "a guess, made by putting other elements into another crystal's structure, and relaxing or resizing it with learned potentials"}, "values": {"band_gap_eV": 2.68, "gap_type": "indirect, but nearly direct", "valence_top_at": "Γ", "conduction_bottom_at": "zone-boundary point k = (0, 1, 0)", "least_direct_gap_eV": 2.69, "least_direct_gap_at": "Γ", "band_gap_with_spin_orbit_eV": 2.63, "gap_type_with_spin_orbit": "indirect", "least_direct_gap_with_spin_orbit_eV": 2.68}, "measured": ["Measured on Sb2WO6 (P-1): band gap 2.42 eV (nanostructure, UV-vis absorption edge of a suspension).", "Measured on Sb2WO6 (P-1): band gap 2.38 eV (nanostructure, UV-vis absorption edge of a suspension)."], "ground_state": {"method": "r²SCAN", "program": "dft", "energy_above_hull_meV_per_atom": 23, "band_gap_eV": 2.03, "band_gap_with_spin_orbit_eV": 1.97, "magnetic_order": "none"}, "notes_on_the_results": {"notes": ["The remaining notes are on the crystal's structure and ground state.", "The crystal lies 23 meV per atom above another structure of this formula, in space group P-1."]}, "run_times": {"this_property": ["HSE06 single point with band energies, 2 runs (18 atoms): 14 s (18 k-points, bands at 2 k-points) and 38 s (36 k-points, bands at 5 k-points) on 16 vCPUs (AMD EPYC).", "HSE06+SOC single point with band energies (18 atoms, 18 k-points, bands at 2 k-points): 2.0 min on 16 vCPUs (AMD EPYC).", "Together these used 46 vCPU-minutes."]}}